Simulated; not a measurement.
{"formula": "CePt", "space_group": "Cmcm", "property": "relaxed structure and ground state", "method": {"name": "vdW-DF-cx", "program": "VASP 6.6.1", "in_general": "The crystal is relaxed with density functional theory in VASP, a plane-wave PAW code, using vdW-DF-cx, a nonlocal van der Waals functional, with spin. DFT starts from a learned potential's guess (PET-MAD or PET-OMat) where that lies near the starting structure, and from the starting structure too where the guess goes far. A few collinear magnetic orders are tried wherever a moment survives, and the relaxation keeps the starting symmetry unless such an order lowers it. All this is at 0 K, for perfectly ordered crystals, without zero-point energy, spin–orbit coupling or a Hubbard U. VASP gives the energies, forces and stresses, and our own optimiser moves the atoms and the cell, with the stress corrected for the finite cutoff.", "caveats": ["A partly filled f shell can have several states, which VASP didn't search, so this one may not be the lowest. We haven't tested this functional against measurements on such crystals."]}, "notes": ["Ce's 4f electrons are in the valence. Functionals often place such levels poorly, and we haven't tested vdW-DF-cx on them.", "A partly filled f shell can have several states, which VASP didn't search, so this one may not be the lowest. We haven't tested this functional against measurements on such crystals."], "caution": "Some of these results are doubtful; see the notes after them.", "values": {"volume_Å3_per_atom": 22.7, "density_g_per_cm3": 12.26, "formation_energy_eV_per_atom": -0.991, "band_gap_eV": 0.0, "magnetic_order": "ferromagnetic", "net_spin_moment_μB_per_formula_unit": 0.55, "largest_atomic_spin_moment_μB": 0.49}, "structure": {"cell": {"a": 3.796, "b": 10.942, "c": 4.373}, "sites": [["Ce", "4c", 0, 0.1366, 0.25], ["Pt", "4c", 0, 0.4056, 0.25]], "relaxed_in": "vdW-DF-cx", "starting_structure": "a measured one from the Crystallography Open Database", "before_relaxation": {"space_group": "Cmcm", "cell": {"a": 3.884, "b": 10.845, "c": 4.516}, "sites": [["Ce", "4c", 0, 0.1362, 0.25], ["Pt", "4c", 0, 0.414, 0.25]]}}, "measured": ["Measured at an unlisted temperature: a = 3.884 Å, b = 10.845 Å and c = 4.516 Å (Blanco et al., Journal of Magnetism and Magnetic Materials 108, 51, 1992; COD 1539783). The relaxed volume is 4.5% smaller. In the measured cell, the relaxed fractional coordinates put every atom within 0.10 Å of its measured place. One Pt atom's 2 nearest Pt in the measured crystal lie at a mean of 2.93 Å, and in the relaxed one the same atoms lie at a mean of 3.01 Å. Either the calculation or the measurement may be at fault, since published coordinates are often much less sure than the cell."], "notes_on_the_results": {"notes": ["Relaxed CePt: space group Cmcm, 4 atoms in the primitive cell, 22.70 Å³ per atom, 12.26 g/cm³", "Neighbours: Ce has 7 Pt (4 at 2.93, 1 at 2.94 and 2 at 3.16 Å) and 8 Ce (2 at 3.70, 2 at 3.80 and 4 at 3.81 Å). Pt has 7 Ce (4 at 2.93, 1 at 2.94 and 2 at 3.16 Å) and 2 Pt at 3.01 Å.", "Formation energy: −0.991 eV per atom, from fcc Ce (space group Fm-3m) and fcc Pt (space group Fm-3m).", "Magnetism: ferromagnetic, with a net moment of 0.55 μB per formula unit (μ₀M = 0.142 T). The moments within atomic spheres, whose radii are about 0.4 of each atom's shortest bond and so grow with it, are Ce 0.49 μB. DFT often gives a metal weak moments that the real one lacks, so these may not be real.", "This is the lowest state found from 11 collinear starts. On the structure relaxed from parallel spins, rougher runs with fewer k-points give the states these energies in meV per Ce, by the share of Ce–Ce pairs that are opposed: parallel, 0; half at 3.70 Å, 1/3 at 3.81 Å and all at 5.79 Å (0.3 μB on Ce), +4.8; half at 3.70 Å, 1/3 at 3.81 Å and half at 5.79 Å (0.4 μB on Ce), +6.6; half at 3.70 Å, 2/3 at 3.81 Å and 1/4 at 5.79 Å (0.3 μB on Ce), +7.7; all at 3.70 Å, 2/3 at 3.81 Å and none at 5.79 Å (0.4 μB on Ce), +9.0. With the full k-points, and relaxed only where that promised a gain, the best other state lies 5.3 meV per Ce higher. The list leaves out further states, from +8.9 up.", "Band gap (vdW-DF-cx): none, so it is a metal. The density of states at the Fermi level, averaged over about 0.1 eV, is 2.58 per eV per atom. Its spin polarisation is 57%, in favour of the majority spin."]}, "run_times": {"this_calculation": ["VASP, vdW-DF-cx single point, 15 runs: from 33 s (4 atoms, 240 k-points, light settings) to 22 min (8 atoms, 648 k-points, spin-polarised) on 16 vCPUs, summing to 56 min.", "VASP, vdW-DF-cx single point (16 atoms, 90 k-points, spin-polarised, light settings): 7.9 min on 32 vCPUs (AMD EPYC).", "The learned potential PET-OMat, finite-difference Hessian to precondition DFT's relaxation, 3 runs (4 atoms): 11 to 13 s each on 4 vCPUs (AMD EPYC), summing to 36 s.", "VASP, vdW-DF-cx relaxation, 3 runs (4 atoms, spin-polarised): from 5.2 min (200 k-points, 4 steps) to 9.9 min (1,296 k-points, 3 steps) on 16 vCPUs, summing to 23 min.", "VASP, vdW-DF-cx single point with band energies (4 atoms, 1,296 k-points, bands at 238 k-points, spin-polarised): 5.0 min on 16 vCPUs (Intel Xeon).", "Together these used 26 vCPU-hours."]}}